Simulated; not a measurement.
{"property": "migration barrier, by several methods", "host": "SiO2", "host_structure": "α-quartz", "defect": "interstitial Zn", "charge": 2, "unpaired_electrons": 0, "definition": "The highest point of the lowest path that was found on which the guest can travel without end in at least one direction, counted from the defect's lowest form (a form is a relaxed local minimum), at a fixed charge and spin. As for diffusion in equilibrium, the path needn't pass through that form, though a guest that starts there has to get out of it first. The guest may take a host atom's site while that atom stays beside it (within 3.3 Å for the lowest form, unless the path has a lower one, and about 4.7 Å on the way, or 0.3 Å more in the larger cell). It leaves out the energy to form the defect, and any trapping at others. That path is r²SCAN's, for travel along [0 0 1]. A rough first look in r²SCAN tried the charges +2 and 0. This one was taken as the lowest of those over part of the gap. It needn't be the stable one at a given Fermi level.", "in_every_method": "The structures are r²SCAN's, in fixed supercells on the host's r²SCAN lattice, and the other methods' values are at those. A method shares the doubts of those that it builds on. There is no zero-point, thermal or spin–orbit term, and the two functionals have no added dispersion term. The values are for supercells with no spin polarisation, and a state with opposite moments on two parts of the defect can be lower. A charged cell has a uniform background, and no correction, which would nearly cancel in a barrier.", "check_against_measurements": "The only measured barriers of interstitials in oxides were of H, Li and He in TiO₂, SnO₂ and In₂O₃. The methods agreed far better with each other than with those. The search can miss a lower form or path, which no later method would mend, and a measured barrier can include trapping or be along a harder direction.", "methods": [{"method": "r²SCAN", "program": "dft", "how": "Plane-wave PAW DFT, on the host's r²SCAN lattice, with the supercell fixed and all atoms free. Forms were relaxed from many starts and joined by climbing-image elastic bands, in r²SCAN at 420 eV, in 72 sites with one mean-value k-point. The search then went on from its low forms and hops in 243 sites with the Γ point. In all it took 65 relaxations and 24 bands in r²SCAN. r²SCAN's barrier is from single points on the deciding structures, at 520 eV with one mean-value k-point. Those runs were made earlier, and aren't among the times below.", "known_error": "It missed 5 measured barriers in oxides by 0.42 eV on average (at worst 1.16 too low).", "barrier_eV": 0.1}, {"method": "HSE06", "program": "dft", "how": "r²SCAN's value, plus the change from r²SCAN to HSE06 in self-consistent single points, in 72 sites at 520 eV with one mean-value k-point.", "known_error": "It missed 5 measured barriers in oxides by 0.44 eV on average (at worst 1.17 too low).", "barrier_eV": 0.11}, {"method": "RPA+ on r²SCAN's orbitals", "program": "dft", "how": "r²SCAN's value, plus the change from r²SCAN to exact exchange with random-phase correlation and a local short-range correction, evaluated once on r²SCAN's orbitals. That is for the whole cell of 72 sites at 500 eV, without the cores' correlation, at the one k-point (½, ½, 0).", "known_error": "It missed 5 measured barriers in oxides by 0.47 eV on average (at worst 1.16 too low). Another k-point moved its change by up to 0.24 eV in a test with a small gap, and by 0.03 or less in four others.", "barrier_eV": 0.12, "each_run_with_its_scf": ["7.0 minutes on 32 vCPUs, with 14 GiB", "7.1 minutes on 32 vCPUs, with 14 GiB"]}, {"method": "RPA+ on HSE06's orbitals", "program": "dft", "how": "HSE06's value, plus the change from HSE06 to exact exchange with random-phase correlation and a local short-range correction, evaluated once on HSE06's orbitals. That is for the whole cell of 72 sites at 500 eV, without the cores' correlation, at the one k-point (½, ½, 0).", "known_error": "It missed 5 measured barriers in oxides by 0.47 eV on average (at worst 1.16 too low). Other k-points moved its change by up to 0.05 eV in five hops in Si and Ge.", "barrier_eV": 0.12, "each_run_with_its_scf": ["8.3 minutes on 32 vCPUs, with 18 GiB", "7.2 minutes on 32 vCPUs, with 18 GiB"]}, {"method": "CCSD(T) embedded in RPA+", "program": "dft", "how": "The value in RPA+ on HSE06's orbitals, plus the change when coupled cluster with singles, doubles and perturbative triples replaces it for 58 electrons on and around 1 Zn, 6 O and 3 Si, in the same cell and at the same k-point. It keeps about 8 to 11 virtual natural orbitals for each occupied one, with an MP2 correction for more. The rest of the crystal stays in RPA+.", "known_error": "It missed 5 measured barriers in oxides by 0.46 eV on average (at worst 1.13 too low). A larger region or more virtual orbitals moved it by up to 0.03 eV in five simple closed-shell hops.", "barrier_eV": 0.12, "each_run_with_its_scf_and_rpa": ["24.1 minutes on 32 vCPUs, with 36 GiB", "24.2 minutes on 32 vCPUs, with 35 GiB"]}], "warnings_in_those_runs": {"correlation_precision": "With these settings, the correlated method runs partly below double precision."}, "structures": {"about": "r²SCAN's places in the smaller cell, in Å, of the atoms near the change, at the minimum and then at the saddle, where like atoms are paired by nearness. The saddle needn't lie beside the minimum, so the arrows needn't show a single hop, and an atom's periodic image may be nearer to the guest than the place that is shown. A star marks CCSD(T)'s region.", "unit_cell_ang": [[4.921, 0.0, 0.0], [-2.46, 4.262, 0.0], [0.0, 0.0, 5.416]], "supercell_ang": [[9.842, 0.0, 0.0], [-4.921, 8.523, 0.0], [0.0, 0.0, 10.833]], "atoms": ["Zn* 0.00 0.00 0.00 → -0.13 -0.09 0.88", "O* 0.15 -1.86 0.63 → 0.19 -2.00 0.64", "O* 0.21 1.69 1.04 → 0.19 1.81 1.13", "O* -1.68 -0.80 -0.66 → -1.62 -0.77 -0.55", "O* 1.35 1.02 -1.06 → 1.23 0.91 -0.95", "O* -1.67 0.51 2.35 → -1.62 0.59 2.32", "O* 1.27 -1.20 2.90 → 1.24 -1.09 2.73", "Si* -1.33 -2.30 -0.01 → -1.29 -2.33 -0.09", "Si* 1.35 2.33 -0.01 → 1.30 2.27 -0.05", "Si* -1.25 1.98 1.83 → -1.29 2.14 1.87", "Si 1.24 -2.39 1.82 → 1.30 -2.46 1.82", "O 1.27 -1.20 -2.38 → 1.23 -1.29 -2.36", "Si 2.34 -0.10 -1.85 → 2.21 -0.15 -1.77", "Si -2.69 -0.12 -1.84 → -2.58 -0.11 -1.76"]}, "run_times": ["r²SCAN single point, in the DFT code, 2 runs (73 atoms): 7 to 9 s each on 16 vCPUs (AMD EPYC).", "HSE06 single point, in the DFT code, 2 runs (73 atoms): 21 to 34 s each on 16 vCPUs (AMD EPYC).", "RPA+ single point on r²SCAN's orbitals, in the DFT code, 2 runs (73 atoms): 422 to 430 s each on 32 vCPUs (AMD EPYC).", "RPA+ single point on HSE06's orbitals, in the DFT code, 2 runs (73 atoms): 435 to 501 s each on 32 vCPUs (AMD EPYC).", "CCSD(T) within RPA+ single point on HSE06's orbitals, in the DFT code, 2 runs (73 atoms): 1,446 to 1,451 s each on 32 vCPUs (AMD EPYC)."]}